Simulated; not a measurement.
{"formula": "Sr2CaSnSe4", "space_group": "P2/m", "property": "Seebeck coefficient against doping and temperature", "of": {"carriers": "electrons"}, "method": {"name": "Boltzmann equation at a constant relaxation time, on r²SCAN's bands with spin–orbit coupling and without rVV10", "program": "The DFT code and BoltzTraP2 26.3.1", "known_error": "In our only tests with gaps over 1 eV in r²SCAN, on three oxides and TiCoSb, whose gaps reach 2.2 eV, it fell short of all 14 measured coefficients, typically by a third."}, "notes": ["BoltzTraP2 interpolated the bands from 589 k-points that symmetry leaves distinct, and misses further points near the edges by about 2 meV.", "Each mass is that of one parabolic band with as many electrons and the same conductivity or Seebeck coefficient.", "The values without an axis are for grains of all orientations side by side. In so low a symmetry the axes are the conductivity's principal ones, which are found anew at each doping and temperature.", "While one sign of carrier conducts, the coefficient depends on how the relaxation time changes with energy, and not on its length. The second set of values has scattering in proportion to the density of states, which in doped crystals missed measurements by more, nearly always falling short, and sometimes had the wrong sign.", "The highest power factor is sought among the dopings of 10¹⁷ to 10²¹ per cm³ that give the coefficient the carriers' own sign, and leave the Fermi level within 0.5 eV of the gap.", "Doping only moves the Fermi level in the static crystal's bands, which is crude at 10²¹ per cm³. Phonon drag and polarons are left out, and whether the crystal can be so doped or so heated isn't calculated.", "The remaining notes are on the crystal's structure and ground state.", "The gap in r²SCAN+rVV10 is typically 20 to 30% too narrow, by our tests."], "structure": {"cell": {"a": 7.47, "b": 4.32, "c": 7.512, "beta": 109.41}, "sites": [["Sr", "1a", 0, 0, 0], ["Sr", "1f", 0, 0.5, 0.5], ["Ca", "1e", 0.5, 0.5, 0], ["Sn", "1g", 0.5, 0, 0.5], ["Se", "2m", 0.2611, 0, 0.7567], ["Se", "2n", 0.2586, 0.5, 0.2489]], "relaxed_in": "r²SCAN+rVV10", "starting_structure": "a calculated one from the Alexandria database"}, "values": {"net_doping_per_cm3": [1e+18, 1e+19, 1e+20, 1e+21], "seebeck_coefficient_microvolt_per_K": {"300 K": [-496, -305, -149, -41], "600 K": [-616, -419, -232, -82], "900 K": [-677, -479, -285, -117]}, "seebeck_coefficient_with_scattering_by_density_of_states_microvolt_per_K": {"300 K": [-384, -200, -77, -21], "600 K": [-519, -324, -154, -42], "900 K": [-593, -396, -210, -64]}, "seebeck_coefficient_by_axis_microvolt_per_K": {"best conducting": {"300 K": [-489, -299, -148, -42], "600 K": [-618, -421, -235, -82], "900 K": [-678, -480, -287, -114]}, "second": {"300 K": [-492, -300, -142, -37], "600 K": [-604, -408, -220, -80], "900 K": [-667, -469, -276, -120]}, "third": {"300 K": [-522, -330, -162, -42], "600 K": [-631, -434, -243, -84], "900 K": [-687, -489, -294, -120]}}, "conductivity_over_relaxation_time_1e18_per_ohm_m_s": {"300 K": [0.071, 0.7, 6.6, 53], "600 K": [0.064, 0.63, 6.2, 51], "900 K": [0.058, 0.58, 5.7, 49]}, "conductivity_over_relaxation_time_by_axis_1e18_per_ohm_m_s": {"best conducting": {"300 K": [0.11, 1.0, 9.5, 82], "600 K": [0.093, 0.92, 9.0, 78], "900 K": [0.085, 0.85, 8.3, 73]}, "second": {"300 K": [0.07, 0.69, 6.4, 41], "600 K": [0.059, 0.58, 5.6, 41], "900 K": [0.05, 0.5, 4.9, 39]}, "third": {"300 K": [0.037, 0.37, 4.1, 36], "600 K": [0.039, 0.39, 4.0, 35], "900 K": [0.038, 0.38, 3.8, 34]}}, "fermi_level_above_the_conduction_band_bottom_eV": {"300 K": [-0.07, -0.01, 0.08, 0.27], "600 K": [-0.22, -0.1, 0.04, 0.25], "900 K": [-0.39, -0.21, -0.02, 0.23]}, "conductivity_mass_in_electron_masses": {"300 K": [0.4, 0.4, 0.42, 0.53], "600 K": [0.44, 0.44, 0.46, 0.55], "900 K": [0.49, 0.49, 0.5, 0.58]}, "seebeck_mass_in_electron_masses": {"300 K": [1.0, 1.1, 1.3, 1.4], "600 K": [1.3, 1.3, 1.4, 1.4], "900 K": [1.4, 1.4, 1.4, 1.5]}, "highest_power_factor_over_relaxation_time_1e10_W_per_m_K2_s": {"300 K": 16, "600 K": 42, "900 K": 69}, "doping_at_that_power_factor_per_cm3": {"300 K": 2e+20, "600 K": 4e+20, "900 K": 6e+20}, "seebeck_coefficient_at_that_power_factor_microvolt_per_K": {"300 K": -109, "600 K": -142, "900 K": -151}, "gap_of_these_bands_eV": 2.01}, "ground_state": {"method": "r²SCAN+rVV10", "program": "dft", "energy_above_hull_meV_per_atom": 43, "magnetic_order": "none"}, "notes_on_the_results": {"notes": ["The bands have a gap of 2.01 eV, against a gap of 2.04 eV without spin–orbit coupling.", "Within 0.3 eV of their bottom, the conduction bands have minima at the zone-boundary point k = (0.5, 0, 0) (one valley), at Γ (one valley, 0.01 eV higher), at the zone-boundary point k = (0.5, 0.5, −0.5) (one valley, shared by 2 bands, 0.05 eV higher), at the zone-boundary point k = (0, 0, 0.5) (one valley, 0.08 eV higher) and further off at other points. Here k is in the reciprocal axes of the conventional cell. Valleys with a barrier of under 15 meV between them count as one."]}, "run_times": {"this_property": ["r²SCAN single point, 2 runs (8 atoms): 11 s (48 k-points) and 26 s (168 k-points) on 4 vCPUs (AMD EPYC).", "r²SCAN single point with band energies, 3 runs (8 atoms, 48 k-points): from 13 s (bands at 10 k-points) to 34 s (bands at 109 k-points) on 4 vCPUs (AMD EPYC), summing to 65 s.", "r²SCAN+SOC single point with band energies, 4 runs (8 atoms, 48 k-points): from 15 s (bands at 15 k-points) to 73 s (bands at 299 k-points) on 16 vCPUs (Intel Xeon), summing to 3.0 min.", "BoltzTraP2, band interpolation and Boltzmann transport (8 atoms, 7 bands, 589 irreducible k-points): 22 s on 4 vCPUs (AMD EPYC).", "BoltzTraP2, band interpolation and search for valleys (8 atoms, 7 bands, 589 irreducible k-points): 21 s on 4 vCPUs (AMD EPYC).", "Together these used 57 vCPU-minutes."]}}